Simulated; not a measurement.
{"formula": "Ag2ZnGeS4", "space_group": "Pmn2_1", "property": "Raman spectrum", "method": {"name": "harmonic modes at Γ, from force constants, Born charges and Raman tensors by perturbation theory in r²SCAN, with Placzek's formula for a powder's areas at 532 nm and 300 K, off resonance", "program": "The DFT code, with our own scripts for the modes, their symmetries and their areas", "known_error": "In our tests on 40 insulators, half of 110 measured Raman lines were met within 1.4%, and nine in ten within 7%; the line of largest area was the one that is measured strongest in 8 of 10 crystals (whose spectra we took from memory), and no efficiency was set against a measured one."}, "notes": ["Strongest means of largest area. Widths aren't calculated, and a narrow line may stand taller.", "Only a few kinds of bond are examined in naming a mode's motion, so it may also stretch others.", "Stability away from Γ wasn't calculated.", "The remaining notes are on the crystal's structure and ground state.", "r²SCAN puts Cu's and Ag's filled d levels too high, so such a compound's gap is typically 0.6 to 1.1 eV too narrow, and can close."], "caution": "Some of these results are doubtful; see the notes after them.", "structure": {"cell": {"a": 7.454, "b": 7.086, "c": 6.503}, "sites": [["Ag", "4b", 0.242, 0.1668, 0], ["Zn", "2a", 0, 0.3572, 0.4791], ["Ge", "2a", 0, 0.6607, 0.9846], ["S", "2a", 0, 0.3774, 0.8408], ["S", "2a", 0, 0.6516, 0.3269], ["S", "4b", 0.2446, 0.823, 0.8866]], "relaxed_in": "r²SCAN", "starting_structure": "a calculated one from the Alexandria database"}, "values": {"lines_allowed_by_symmetry": 45, "strongest_line_cm-1": 355, "strongest_line_percent_of_area": 46, "strongest_line_efficiency_1e-9_per_cm_per_sr": 3200, "total_efficiency_1e-9_per_cm_per_sr": 6900, "lines": [{"frequency_cm-1": 32, "symmetry": "A2", "area_percent_of_strongest": null, "kinetic_energy_and_motion": "Ag 89%"}, {"frequency_cm-1": 41, "symmetry": "A1", "area_percent_of_strongest": null, "kinetic_energy_and_motion": "Ag 75%"}, {"frequency_cm-1": 47, "symmetry": "B1", "area_percent_of_strongest": null, "kinetic_energy_and_motion": "Ag 46%, Zn 27%"}, {"frequency_cm-1": 47, "symmetry": "B2", "area_percent_of_strongest": null, "kinetic_energy_and_motion": "Ag 82%"}, {"frequency_cm-1": 48, "symmetry": "A1", "area_percent_of_strongest": null, "kinetic_energy_and_motion": "Ag 85%"}, {"frequency_cm-1": 49, "symmetry": "A2", "area_percent_of_strongest": null, "kinetic_energy_and_motion": "Ag 92%"}, {"frequency_cm-1": 57, "symmetry": "B1", "area_percent_of_strongest": "<1", "kinetic_energy_and_motion": "Ag 90%"}, {"frequency_cm-1": 62, "symmetry": "A2", "area_percent_of_strongest": "<1", "kinetic_energy_and_motion": "Zn 40%, Ag 22%, S 22%"}, {"frequency_cm-1": 64, "symmetry": "B2", "area_percent_of_strongest": "<1", "kinetic_energy_and_motion": "Ag 80%"}, {"frequency_cm-1": 71, "symmetry": "B1", "area_percent_of_strongest": "<1", "kinetic_energy_and_motion": "Ag 90%"}, {"frequency_cm-1": 72, "symmetry": "A2", "area_percent_of_strongest": 1, "kinetic_energy_and_motion": "Ag 68%"}, {"frequency_cm-1": 89, "symmetry": "A1", "area_percent_of_strongest": 5, "kinetic_energy_and_motion": "Zn 38%, Ag 32%, S 15%"}, {"frequency_cm-1": 96, "symmetry": "B2", "area_percent_of_strongest": "<1", "kinetic_energy_and_motion": "Zn 52%, Ge 23%, S 19%"}, {"frequency_cm-1": 97, "symmetry": "A1", "area_percent_of_strongest": 2, "kinetic_energy_and_motion": "Zn 46%, Ge 27%, S 17%"}, {"frequency_cm-1": 110, "symmetry": "B2", "area_percent_of_strongest": "<1", "kinetic_energy_and_motion": "Ag 53%, Zn 26%, S 16%"}, {"frequency_cm-1": 138, "symmetry": "B2", "area_percent_of_strongest": "<1", "kinetic_energy_and_motion": "Ge 39%, Zn 31%, S 18%"}, {"frequency_cm-1": 151, "symmetry": "A1", "area_percent_of_strongest": 2, "kinetic_energy_and_motion": "Ge 30%, Ag 25%, S 23%"}, {"frequency_cm-1": 152, "symmetry": "B1", "area_percent_of_strongest": 2, "kinetic_energy_and_motion": "S 38%, Zn 37%"}, {"frequency_cm-1": 152, "symmetry": "A2", "area_percent_of_strongest": "<1", "kinetic_energy_and_motion": "Ge 36%, Zn 36%, S 27%"}, {"frequency_cm-1": 157, "symmetry": "A1", "area_percent_of_strongest": 1, "kinetic_energy_and_motion": "Ge 31%, Zn 28%, S 23%"}, {"frequency_cm-1": 170, "symmetry": "B2", "area_percent_of_strongest": 1, "kinetic_energy_and_motion": "Ge 36%, Zn 28%, S 22%"}, {"frequency_cm-1": 172, "symmetry": "A2", "area_percent_of_strongest": 16, "kinetic_energy_and_motion": "S 87%"}, {"frequency_cm-1": 192, "symmetry": "B1", "area_percent_of_strongest": 6, "kinetic_energy_and_motion": "S 64%, Ge 21%"}, {"frequency_cm-1": 227, "symmetry": "B1", "area_percent_of_strongest": "<1", "kinetic_energy_and_motion": "S 99%"}, {"frequency_cm-1": 229, "symmetry": "A1", "area_percent_of_strongest": 19, "kinetic_energy_and_motion": "S 83%"}, {"frequency_cm-1": 233, "symmetry": "A2", "area_percent_of_strongest": 2, "kinetic_energy_and_motion": "S 89%"}, {"frequency_cm-1": 240, "symmetry": "A2", "area_percent_of_strongest": "<1", "kinetic_energy_and_motion": "S 88%"}, {"frequency_cm-1": 245, "symmetry": "B2", "area_percent_of_strongest": 1, "kinetic_energy_and_motion": "S 90%"}, {"frequency_cm-1": 260, "symmetry": "B1", "area_percent_of_strongest": 2, "kinetic_energy_and_motion": "S 85%; stretches Zn–S"}, {"frequency_cm-1": 264, "symmetry": "B1", "area_percent_of_strongest": 4, "kinetic_energy_and_motion": "S 90%"}, {"frequency_cm-1": 268, "symmetry": "B2", "area_percent_of_strongest": 1, "kinetic_energy_and_motion": "S 90%"}, {"frequency_cm-1": 273, "symmetry": "A1", "area_percent_of_strongest": 14, "kinetic_energy_and_motion": "S 86%; stretches Zn–S"}, {"frequency_cm-1": 275, "symmetry": "A2", "area_percent_of_strongest": 3, "kinetic_energy_and_motion": "S 86%"}, {"frequency_cm-1": 290, "symmetry": "B2", "area_percent_of_strongest": 2, "kinetic_energy_and_motion": "S 85%; stretches Zn–S"}, {"frequency_cm-1": 293, "symmetry": "A1", "area_percent_of_strongest": 5, "kinetic_energy_and_motion": "S 78%, Zn 19%; stretches Zn–S"}, {"frequency_cm-1": 302, "symmetry": "A1", "area_percent_of_strongest": 7, "kinetic_energy_and_motion": "S 85%; stretches Zn–S"}, {"frequency_cm-1": 305, "symmetry": "B2", "area_percent_of_strongest": 4, "kinetic_energy_and_motion": "S 77%, Zn 20%; stretches Zn–S"}, {"frequency_cm-1": 350, "symmetry": "B1", "area_percent_of_strongest": 7, "kinetic_energy_and_motion": "S 70%, Ge 30%; stretches Ge–S"}, {"frequency_cm-1": 355, "symmetry": "A1", "area_percent_of_strongest": 100, "kinetic_energy_and_motion": "S 98%; stretches Ge–S"}, {"frequency_cm-1": 359, "symmetry": "A2", "area_percent_of_strongest": 2, "kinetic_energy_and_motion": "S 70%, Ge 30%; stretches Ge–S"}, {"frequency_cm-1": 359, "symmetry": "B2", "area_percent_of_strongest": "<1", "kinetic_energy_and_motion": "S 95%; stretches Ge–S"}, {"frequency_cm-1": 374, "symmetry": "A1", "area_percent_of_strongest": 4, "kinetic_energy_and_motion": "S 74%, Ge 26%; stretches Ge–S"}, {"frequency_cm-1": 379, "symmetry": "B2", "area_percent_of_strongest": "<1", "kinetic_energy_and_motion": "S 74%, Ge 25%; stretches Ge–S"}, {"frequency_cm-1": 385, "symmetry": "A1", "area_percent_of_strongest": 1, "kinetic_energy_and_motion": "S 73%, Ge 27%; stretches Ge–S"}, {"frequency_cm-1": 392, "symmetry": "B2", "area_percent_of_strongest": "<1", "kinetic_energy_and_motion": "S 69%, Ge 31%; stretches Ge–S"}], "optical_modes_by_where_symmetry_allows_them": {"Raman": "10A2", "Raman and infrared": "13A1 + 9B1 + 13B2"}, "mean_electronic_permittivity": 6.32}, "ground_state": {"method": "r²SCAN", "program": "dft", "energy_above_hull_meV_per_atom": 13, "magnetic_order": "none"}, "notes_on_the_results": {"notes": ["Its lines under 50 cm⁻¹ aren't counted among the strongest, in the shares or in the efficiencies. They lie close to the laser's own line, and their areas go nearly as the inverse square of an unsure frequency. As calculated, and in percent of the strongest line above 50 cm⁻¹, those areas are 7 at 32, 3 at 41, 4 at 47, under 1 at 47, under 1 at 48 and under 1 at 49 cm⁻¹.", "In the vibration at 355 cm⁻¹, with the largest move of an atom taken as 0.1 Å, the first-order changes of length include +0.06 to +0.11 Å for Ge–S (2.21 to 2.25 Å long, and changing most at 2.25), −0.06 to −0.02 Å for Zn–S (2.31 to 2.37 Å long, and changing most at 2.31) and −0.04 to −0.02 Å for Ag–S (2.52 to 2.57 Å long, and changing most at 2.55).", "For the three strongest lines above 50 cm⁻¹, the sites with at least 15% of the kinetic energy are: S3 (62%), S2 (19%) and S1 (17%) in the A1 line at 355 cm⁻¹; S3 (73%) in the A1 line at 229 cm⁻¹; S2 (42%) and S1 (41%) in the A2 line at 172 cm⁻¹. An element's sites are numbered in the structure's order.", "With a least direct gap of only 1.20 eV in r²SCAN, the Raman strengths are rough, and in our test a gap of 1.2 eV gave ZnO the wrong strongest line. They grow fast as a gap narrows, so any error in the gap shows in them, and a laser of 2.33 eV that is near the real gap, or above it, gives other strengths, by resonance.", "Polar modes are given at their transverse frequencies, with only the Raman area that is scattered within about 15 cm⁻¹ of those. Their longitudinal and oblique waves scatter at other frequencies, up to 408 cm⁻¹, and are left out of the lines, the total and the shares.", "The remaining notes are on the crystal's structure and ground state.", "The crystal lies 13 meV per atom above another structure of this formula, one from the Materials Project in space group I-4."]}, "run_times": {"this_property": ["r²SCAN DFPT Γ-point phonons, permittivity and Born charges with their ground state (16 atoms, 72 k-points, 294-point k-mesh for the density and further k-points of its own for the field's response): 3.1 min on 16 vCPUs (AMD EPYC).", "r²SCAN DFPT Raman tensors and χ⁽²⁾ with their ground state (16 atoms, 48 k-points, 448-point k-mesh for the density and further k-points of its own for the field's response): 36 min on 16 vCPUs (Intel Xeon).", "Together these used 10 vCPU-hours."]}}